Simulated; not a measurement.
{"material": "amorphous Sc₀.₇La₀.₃O₁.₅ on GaN", "family": "amorphous insulators on GaN and silicon carbide", "design": {"channel": "GaN", "host": "Sc", "guest": "La", "share": 0.3, "nitrogen": 0}, "what": "one periodic stack of amorphous Sc₀.₇La₀.₃O₁.₅ and GaN(0001), with two interfaces", "formula": "Ga120La12Sc28H18N120O69", "method": "Quenched from the melt with the learned potential PET-MAD, and partly relaxed in r²SCAN with the channel's inner planes held. The barriers use this stack's line-up, HSE06 edges for the channel, and dielectric-dependent PBE0 edges for the vibrating glass. The channel is two mirrored halves, whose backs are capped with hydrogen and face each other across a gap.", "check_against_measurements": {"summary": "Barriers for holes were compared with 18 photoemission values from three groups, mostly of simple oxides on GaN. A change of insulator within one group's values was 0.63 eV off, against 1.03 eV for predicting no change, but among the metal oxides alone it was hardly better than predicting no change. Barriers for electrons failed the same check (1.6 eV off, no better than no change), and oxynitrides, the interface's own dipole and the other properties are unchecked.", "properties": {"barrier for holes": {"bar": "missed, with an error in a change of 0.63 eV, where 0.5 was allowed and predicting no change gives 1.03", "least_change_taken_as_resolved": "0.65 eV"}}, "failed": {"barrier for electrons": "an error in a change of 1.63 eV, against a bar of 0.50 and 1.60 for predicting no change"}}, "known_limit": "Against 12 measured cases on GaN and SiC, ten of this method's conduction edges were within about 0.8 eV, as often high as low. MgO's was about 3 eV too low, and that of an oxide of Al and Ti 1.5 eV too high. So a change in the barrier for electrons between insulators was no better than predicting none.", "caveats": ["By our own rule, a cell is partly crystallised if its cations' strongest Bragg peak is over half a perfect crystal's. Glassy ones have 0.15 to 0.4 of it, and some lie between.", "The hybrid's gaps of these glasses can miss those of real films by about 2 eV either way. Silica's is 9.9 eV against a measured 8.9 (Afanas'ev and Stesmans, 2000), and MgO's barriers on GaN are 2.3 eV for holes and 0.1 for electrons, against a measured 1.2 and 2.8 (Supardan and colleagues, 2019)."], "quench_ps": 13.8, "partly_crystallised": false, "strongest_bragg_peak_of_the_cations": 0.375, "barriers_ev": {"electrons": 1.668, "holes": 0.916}, "r2scan_gap_at_one_k_point_ev": 2.05, "largest_force_left_ev_angstrom": 0.079, "structure_from_learned_potential": {"lattice_angstrom": [[9.567, 5.524, 0.0], [-9.567, 5.524, 0.0], [0.0, 0.0, 45.337]], "sites_fractional": [["Ga", 0.9986, 0.5, 0.6195], ["Ga", 0.1655, 0.8316, 0.6185], ["Ga", 0.9986, 0.9967, 0.6195], ["Ga", 0.1666, 0.3323, 0.6185], ["Ga", 0.3317, 0.6613, 0.6184], ["Ga", 0.3314, 0.164, 0.6193], ["Ga", 0.4975, 0.4964, 0.6195], ["Ga", 0.6651, 0.8302, 0.6179], ["Ga", 0.5001, 0.9985, 0.6189], ["Ga", 0.6652, 0.3307, 0.6189], ["Ga", 0.8324, 0.6641, 0.6207], ["Ga", 0.8316, 0.1644, 0.6183], ["N", 0.1654, 0.664, 0.6048], ["N", 0.3331, 0.9991, 0.6049], ["N", 0.1641, 0.1639, 0.605], ["N", 0.3329, 0.4968, 0.6044], ["N", 0.4981, 0.8306, 0.6047], ["N", 0.4987, 0.3309, 0.6051], ["N", 0.6657, 0.662, 0.6052], ["N", 0.8336, 0.9985, 0.6047], ["N", 0.6655, 0.1651, 0.6046], ["N", 0.8313, 0.4984, 0.6052], ["N", 0.9975, 0.8302, 0.6055], ["N", 0.9993, 0.3326, 0.6052], ["Ga", 0.1664, 0.6661, 0.5617], ["Ga", 0.3335, 0.0001, 0.5617], ["Ga", 0.1663, 0.1662, 0.5618], ["Ga", 0.3336, 0.4997, 0.5614], ["Ga", 0.4998, 0.8331, 0.5616], ["Ga", 0.4999, 0.3332, 0.5618], ["Ga", 0.6668, 0.6657, 0.5619], ["Ga", 0.8338, 1.0, 0.5616], ["Ga", 0.6664, 0.1665, 0.5615], ["Ga", 0.8332, 0.5001, 0.562], ["Ga", 0.9993, 0.8327, 0.562], ["Ga", 0.0, 0.3336, 0.5618], ["N", 0.0, 0.5, 0.5475], ["N", 0.1667, 0.8333, 0.5475], ["N", 0.0, 0.0, 0.5475], ["N", 0.1667, 0.3333, 0.5475], ["N", 0.3333, 0.6667, 0.5475], ["N", 0.3333, 0.1667, 0.5475], ["N", 0.5, 0.5, 0.5475], ["N", 0.6667, 0.8333, 0.5475], ["N", 0.5, 0.0, 0.5475], ["N", 0.6667, 0.3333, 0.5475], ["N", 0.8333, 0.6667, 0.5475], ["N", 0.8333, 0.1667, 0.5475], ["Ga", 0.0, 0.5, 0.5043], ["Ga", 0.1667, 0.8333, 0.5043], ["Ga", 0.0, 0.0, 0.5043], ["Ga", 0.1667, 0.3333, 0.5043], ["Ga", 0.3333, 0.6667, 0.5043], ["Ga", 0.3333, 0.1667, 0.5043], ["Ga", 0.5, 0.5, 0.5043], ["Ga", 0.6667, 0.8333, 0.5043], ["Ga", 0.5, 0.0, 0.5043], ["Ga", 0.6667, 0.3333, 0.5043], ["Ga", 0.8333, 0.6667, 0.5043], ["Ga", 0.8333, 0.1667, 0.5043], ["N", 0.1667, 0.6667, 0.4902], ["N", 0.3333, 1.0, 0.4902], ["N", 0.1667, 0.1667, 0.4902], ["N", 0.3333, 0.5, 0.4902], ["N", 0.5, 0.8333, 0.4902], ["N", 0.5, 0.3333, 0.4902], ["N", 0.6667, 0.6667, 0.4902], ["N", 0.8333, 1.0, 0.4902], ["N", 0.6667, 0.1667, 0.4902], ["N", 0.8333, 0.5, 0.4902], ["N", 0.0, 0.8333, 0.4902], ["N", 1.0, 0.3333, 0.4902], ["Ga", 0.1667, 0.6667, 0.447], ["Ga", 0.3333, 1.0, 0.447], ["Ga", 0.1667, 0.1667, 0.447], ["Ga", 0.3333, 0.5, 0.447], ["Ga", 0.5, 0.8333, 0.447], ["Ga", 0.5, 0.3333, 0.447], ["Ga", 0.6667, 0.6667, 0.447], ["Ga", 0.8333, 1.0, 0.447], ["Ga", 0.6667, 0.1667, 0.447], ["Ga", 0.8333, 0.5, 0.447], ["Ga", 0.0, 0.8333, 0.447], ["Ga", 1.0, 0.3333, 0.447], ["N", 0.0, 0.5, 0.4329], ["N", 0.1667, 0.8333, 0.4329], ["N", 0.0, 0.0, 0.4329], ["N", 0.1667, 0.3333, 0.4329], ["N", 0.3333, 0.6667, 0.4329], ["N", 0.3333, 0.1667, 0.4329], ["N", 0.5, 0.5, 0.4329], ["N", 0.6667, 0.8333, 0.4329], ["N", 0.5, 0.0, 0.4329], ["N", 0.6667, 0.3333, 0.4329], ["N", 0.8333, 0.6667, 0.4329], ["N", 0.8333, 0.1667, 0.4329], ["Ga", 0.0, 0.5, 0.3897], ["Ga", 0.1667, 0.8333, 0.3897], ["Ga", 0.0, 0.0, 0.3897], ["Ga", 0.1667, 0.3333, 0.3897], ["Ga", 0.3333, 0.6667, 0.3897], ["Ga", 0.3333, 0.1667, 0.3897], ["Ga", 0.5, 0.5, 0.3897], ["Ga", 0.6667, 0.8333, 0.3897], ["Ga", 0.5, 0.0, 0.3897], ["Ga", 0.6667, 0.3333, 0.3897], ["Ga", 0.8333, 0.6667, 0.3897], ["Ga", 0.8333, 0.1667, 0.3897], ["N", 0.1667, 0.6667, 0.3756], ["N", 0.3333, 1.0, 0.3756], ["N", 0.1667, 0.1667, 0.3756], ["N", 0.3333, 0.5, 0.3756], ["N", 0.5, 0.8333, 0.3756], ["N", 0.5, 0.3333, 0.3756], ["N", 0.6667, 0.6667, 0.3756], ["N", 0.8333, 1.0, 0.3756], ["N", 0.6667, 0.1667, 0.3756], ["N", 0.8333, 0.5, 0.3756], ["N", 0.0, 0.8333, 0.3756], ["N", 1.0, 0.3333, 0.3756], ["H", 0.3333, 1.0, 0.3531], ["H", 0.1667, 0.1667, 0.3531], ["H", 0.3333, 0.5, 0.3531], ["H", 0.5, 0.8333, 0.3531], ["H", 0.6667, 0.6667, 0.3531], ["H", 0.6667, 0.1667, 0.3531], ["H", 0.8333, 0.5, 0.3531], ["H", 0.0, 0.8333, 0.3531], ["H", 1.0, 0.3333, 0.3531], ["Ga", 0.0017, 0.5017, 0.0006], ["Ga", 0.1682, 0.8346, 0.0002], ["Ga", 0.002, 0.0017, 0.0016], ["Ga", 0.17, 0.3371, 0.0007], ["Ga", 0.3312, 0.6652, 0.9993], ["Ga", 0.3356, 0.1694, 0.0007], ["Ga", 0.5022, 0.5023, 0.0004], ["Ga", 0.6665, 0.8354, 0.0001], ["Ga", 0.5022, 0.0018, 0.9996], ["Ga", 0.6678, 0.3358, 0.0009], ["Ga", 0.8336, 0.668, 0.0014], ["Ga", 0.8342, 0.1676, 0.0013], ["N", 0.1666, 0.6683, 0.0145], ["N", 0.3352, 0.0013, 0.0138], ["N", 0.1687, 0.1693, 0.0144], ["N", 0.3356, 0.502, 0.0144], ["N", 0.4986, 0.8334, 0.0135], ["N", 0.5014, 0.3349, 0.0147], ["N", 0.6674, 0.6696, 0.0144], ["N", 0.8345, 0.0012, 0.0147], ["N", 0.6675, 0.1681, 0.0144], ["N", 0.8345, 0.5016, 0.0145], ["N", 0.0015, 0.8345, 0.0145], ["N", 0.0018, 0.3348, 0.0143], ["Ga", 0.1669, 0.667, 0.0573], ["Ga", 0.3338, 0.0001, 0.0571], ["Ga", 0.1672, 0.1673, 0.0575], ["Ga", 0.3339, 0.5006, 0.0573], ["Ga", 0.4996, 0.8332, 0.0568], ["Ga", 0.5002, 0.3336, 0.0575], ["Ga", 0.6666, 0.6671, 0.0574], ["Ga", 0.8333, 0.9999, 0.0576], ["Ga", 0.6665, 0.1667, 0.0574], ["Ga", 0.8336, 0.5001, 0.0575], ["Ga", 0.0005, 0.8334, 0.0575], ["Ga", 0.0004, 0.3337, 0.0574], ["N", 0.0, 0.5, 0.0714], ["N", 0.1667, 0.8333, 0.0714], ["N", 0.0, 0.0, 0.0714], ["N", 0.1667, 0.3333, 0.0714], ["N", 0.3333, 0.6667, 0.0714], ["N", 0.3333, 0.1667, 0.0714], ["N", 0.5, 0.5, 0.0714], ["N", 0.6667, 0.8333, 0.0714], ["N", 0.5, 0.0, 0.0714], ["N", 0.6667, 0.3333, 0.0714], ["N", 0.8333, 0.6667, 0.0714], ["N", 0.8333, 0.1667, 0.0714], ["Ga", 0.0, 0.5, 0.1146], ["Ga", 0.1667, 0.8333, 0.1146], ["Ga", 0.0, 0.0, 0.1146], ["Ga", 0.1667, 0.3333, 0.1146], ["Ga", 0.3333, 0.6667, 0.1146], ["Ga", 0.3333, 0.1667, 0.1146], ["Ga", 0.5, 0.5, 0.1146], ["Ga", 0.6667, 0.8333, 0.1146], ["Ga", 0.5, 0.0, 0.1146], ["Ga", 0.6667, 0.3333, 0.1146], ["Ga", 0.8333, 0.6667, 0.1146], ["Ga", 0.8333, 0.1667, 0.1146], ["N", 0.1667, 0.6667, 0.1287], ["N", 0.3333, 1.0, 0.1287], ["N", 0.1667, 0.1667, 0.1287], ["N", 0.3333, 0.5, 0.1287], ["N", 0.5, 0.8333, 0.1287], ["N", 0.5, 0.3333, 0.1287], ["N", 0.6667, 0.6667, 0.1287], ["N", 0.8333, 1.0, 0.1287], ["N", 0.6667, 0.1667, 0.1287], ["N", 0.8333, 0.5, 0.1287], ["N", 0.0, 0.8333, 0.1287], ["N", 1.0, 0.3333, 0.1287], ["Ga", 0.1667, 0.6667, 0.1719], ["Ga", 0.3333, 1.0, 0.1719], ["Ga", 0.1667, 0.1667, 0.1719], ["Ga", 0.3333, 0.5, 0.1719], ["Ga", 0.5, 0.8333, 0.1719], ["Ga", 0.5, 0.3333, 0.1719], ["Ga", 0.6667, 0.6667, 0.1719], ["Ga", 0.8333, 1.0, 0.1719], ["Ga", 0.6667, 0.1667, 0.1719], ["Ga", 0.8333, 0.5, 0.1719], ["Ga", 0.0, 0.8333, 0.1719], ["Ga", 1.0, 0.3333, 0.1719], ["N", 0.0, 0.5, 0.186], ["N", 0.1667, 0.8333, 0.186], ["N", 0.0, 0.0, 0.186], ["N", 0.1667, 0.3333, 0.186], ["N", 0.3333, 0.6667, 0.186], ["N", 0.3333, 0.1667, 0.186], ["N", 0.5, 0.5, 0.186], ["N", 0.6667, 0.8333, 0.186], ["N", 0.5, 0.0, 0.186], ["N", 0.6667, 0.3333, 0.186], ["N", 0.8333, 0.6667, 0.186], ["N", 0.8333, 0.1667, 0.186], ["Ga", 0.0, 0.5, 0.2291], ["Ga", 0.1667, 0.8333, 0.2291], ["Ga", 0.0, 0.0, 0.2291], ["Ga", 0.1667, 0.3333, 0.2291], ["Ga", 0.3333, 0.6667, 0.2291], ["Ga", 0.3333, 0.1667, 0.2291], ["Ga", 0.5, 0.5, 0.2291], ["Ga", 0.6667, 0.8333, 0.2291], ["Ga", 0.5, 0.0, 0.2291], ["Ga", 0.6667, 0.3333, 0.2291], ["Ga", 0.8333, 0.6667, 0.2291], ["Ga", 0.8333, 0.1667, 0.2291], ["N", 0.1667, 0.6667, 0.2433], ["N", 0.3333, 1.0, 0.2433], ["N", 0.1667, 0.1667, 0.2433], ["N", 0.3333, 0.5, 0.2433], ["N", 0.5, 0.8333, 0.2433], ["N", 0.5, 0.3333, 0.2433], ["N", 0.6667, 0.6667, 0.2433], ["N", 0.8333, 1.0, 0.2433], ["N", 0.6667, 0.1667, 0.2433], ["N", 0.8333, 0.5, 0.2433], ["N", 0.0, 0.8333, 0.2433], ["N", 1.0, 0.3333, 0.2433], ["H", 0.3333, 1.0, 0.2658], ["H", 0.1667, 0.1667, 0.2658], ["H", 0.3333, 0.5, 0.2658], ["H", 0.5, 0.8333, 0.2658], ["H", 0.6667, 0.6667, 0.2658], ["H", 0.6667, 0.1667, 0.2658], ["H", 0.8333, 0.5, 0.2658], ["H", 0.0, 0.8333, 0.2658], ["H", 1.0, 0.3333, 0.2658], ["O", 0.3547, 0.1874, 0.8408], ["O", 0.7125, 0.6856, 0.9052], ["Sc", 0.6363, 0.9654, 0.8], ["La", 0.875, 0.1667, 0.7477], ["Sc", 0.3336, 0.5115, 0.6887], ["Sc", 0.0019, 0.3394, 0.6829], ["O", 0.7718, 0.8759, 0.854], ["O", 0.4917, 0.4937, 0.661], ["La", 0.3431, 0.8219, 0.9253], ["La", 0.7067, 0.7139, 0.8093], ["Sc", 0.8246, 0.989, 0.6825], ["O", 0.3611, 0.1852, 0.7787], ["O", 0.3037, 0.6508, 0.9596], ["O", 0.1757, 0.1769, 0.9133], ["O", 0.5038, 0.6633, 0.71], ["O", 0.2587, 0.8134, 0.7163], ["O", 0.8317, 0.4997, 0.9134], ["O", 0.979, 0.4875, 0.6603], ["O", 0.5449, 0.8804, 0.8994], ["Sc", 0.1638, 0.1704, 0.683], ["Sc", 0.5038, 0.3434, 0.8134], ["O", 0.0873, 0.9881, 0.8566], ["O", 0.6581, 0.321, 0.6607], ["La", 0.1204, 0.6046, 0.7458], ["La", 0.196, 0.9855, 0.8103], ["La", 0.0332, 0.8329, 0.6974], ["O", 0.1008, 0.2173, 0.7725], ["O", 0.6817, 0.856, 0.9595], ["O", 0.1679, 0.0483, 0.7211], ["O", 0.8369, 0.1702, 0.96], ["O", 0.8512, 0.0106, 0.9128], ["O", 0.9148, 0.3637, 0.8384], ["Sc", 0.9092, 0.8348, 0.8718], ["Sc", 0.2437, 0.2131, 0.7473], ["La", 0.5347, 0.6896, 0.8736], ["O", 0.1685, 0.3378, 0.6601], ["O", 0.5151, 0.1732, 0.71], ["O", 0.8001, 0.829, 0.7104], ["Sc", 0.4862, 0.3127, 0.6857], ["La", 0.8335, 0.487, 0.8619], ["O", 0.515, 0.0128, 0.9584], ["O", 0.0077, 0.0048, 0.9603], ["O", 0.1635, 0.8379, 0.9589], ["O", 0.1733, 0.8295, 0.6591], ["O", 0.9885, 0.3183, 0.9125], ["Sc", 0.6582, 0.6627, 0.683], ["Sc", 0.8352, 0.3349, 0.935], ["O", 0.1335, 0.6411, 0.9094], ["O", 0.0012, 0.8385, 0.9135], ["Sc", 0.1667, 0.4959, 0.9301], ["O", 0.5145, 0.7795, 0.8252], ["O", 0.8797, 0.6931, 0.8419], ["O", 0.3336, 0.5059, 0.908], ["Sc", 0.8221, 0.48, 0.6853], ["Sc", 0.9993, 0.6674, 0.9347], ["O", 0.6876, 0.4298, 0.7863], ["Sc", 0.5059, 0.1821, 0.9347], ["O", 0.6512, 0.4834, 0.707], ["O", 0.9955, 0.4986, 0.9596], ["O", 0.8336, 0.3181, 0.7076], ["Sc", 0.3501, 0.3628, 0.9329], ["Sc", 0.0085, 0.1725, 0.9366], ["Sc", 0.3333, 0.8221, 0.6764], ["O", 0.4853, 0.848, 0.7681], ["La", 0.1058, 0.3699, 0.809], ["O", 0.219, 0.5843, 0.7912], ["O", 0.5067, 0.3448, 0.9122], ["O", 0.6544, 0.1325, 0.7765], ["Sc", 0.8301, 0.8363, 0.9367], ["Sc", 0.6756, 0.0047, 0.9327], ["O", 0.6834, 0.0049, 0.714], ["O", 0.3379, 0.1699, 0.9596], ["O", 0.1583, 0.476, 0.7117], ["O", 0.3276, 0.3298, 0.7098], ["Sc", 0.7595, 0.2968, 0.8027], ["O", 0.6837, 0.8265, 0.6579], ["O", 0.0032, 0.9968, 0.6614], ["O", 0.5095, 0.494, 0.9601], ["O", 0.8313, 0.6539, 0.6625], ["O", 0.3246, 0.1754, 0.6598], ["O", 0.771, 0.9387, 0.7776], ["O", 0.6745, 0.1773, 0.9098], ["Sc", 0.6565, 0.1485, 0.6858], ["O", 0.3274, 0.6536, 0.6594], ["O", 0.9337, 0.3644, 0.777], ["O", 0.6905, 0.0986, 0.8348], ["O", 0.3428, 0.9189, 0.8324], ["La", 0.499, 0.0892, 0.8618], ["O", 0.6693, 0.661, 0.7608], ["Sc", 0.6663, 0.5127, 0.9327], ["Sc", 0.345, 0.7742, 0.8023], ["La", 0.4229, 0.0127, 0.7468], ["O", 0.5298, 0.5177, 0.8322], ["O", 0.3454, 0.0308, 0.9093], ["Sc", 0.1743, 0.0067, 0.9339], ["O", 0.8317, 0.6706, 0.9601], ["O", 0.5016, 0.9925, 0.66], ["O", 0.8254, 0.158, 0.6595], ["O", 0.6356, 0.3114, 0.8388], ["O", 0.095, 0.2467, 0.852], ["O", 0.9215, 0.6137, 0.7259], ["O", 0.9927, 0.1651, 0.705], ["La", 0.8649, 0.1374, 0.8666], ["Sc", 0.7298, 0.5332, 0.7471], ["O", 0.671, 0.3386, 0.9597], ["Sc", 0.6354, 0.8102, 0.7387], ["Sc", 0.2109, 0.1805, 0.8688], ["O", 0.1732, 0.3397, 0.9593], ["O", 0.227, 0.8434, 0.7782]]}, "structure_after_r2scan": {"lattice_angstrom": [[9.567, 5.524, 0.0], [-9.567, 5.524, 0.0], [0.0, 0.0, 45.337]], "sites_fractional": [["Ga", 0.0003, 0.4998, 0.6192], ["Ga", 0.1684, 0.8314, 0.6184], ["Ga", 0.0003, 0.9963, 0.6189], ["Ga", 0.1691, 0.3331, 0.6182], ["Ga", 0.3343, 0.6616, 0.6187], ["Ga", 0.3343, 0.1647, 0.6187], ["Ga", 0.5, 0.4968, 0.6197], ["Ga", 0.6672, 0.8302, 0.6181], ["Ga", 0.5023, 0.9985, 0.6187], ["Ga", 0.6675, 0.331, 0.619], ["Ga", 0.8343, 0.6636, 0.6206], ["Ga", 0.8337, 0.1643, 0.618], ["N", 0.1678, 0.6638, 0.6047], ["N", 0.3352, 0.999, 0.6047], ["N", 0.1663, 0.1643, 0.6048], ["N", 0.3357, 0.4975, 0.6044], ["N", 0.5003, 0.8306, 0.6046], ["N", 0.5017, 0.332, 0.6049], ["N", 0.6678, 0.6623, 0.6051], ["N", 0.835, 0.9982, 0.6044], ["N", 0.6675, 0.1655, 0.6045], ["N", 0.8331, 0.4984, 0.605], ["N", 0.9999, 0.8296, 0.6054], ["N", 0.0012, 0.3327, 0.6049], ["Ga", 0.1668, 0.6661, 0.5618], ["Ga", 0.3338, 0.0001, 0.5618], ["Ga", 0.1665, 0.1663, 0.5618], ["Ga", 0.334, 0.4999, 0.5616], ["Ga", 0.5, 0.833, 0.5617], ["Ga", 0.5004, 0.3335, 0.562], ["Ga", 0.667, 0.6657, 0.5621], ["Ga", 0.8338, 0.9999, 0.5616], ["Ga", 0.6666, 0.1667, 0.5616], ["Ga", 0.8332, 0.5001, 0.562], ["Ga", 0.9995, 0.8325, 0.562], ["Ga", 0.0003, 0.3336, 0.5618], ["N", 0.0, 0.5, 0.5475], ["N", 0.1667, 0.8333, 0.5475], ["N", 0.0, 0.0, 0.5475], ["N", 0.1667, 0.3333, 0.5475], ["N", 0.3333, 0.6667, 0.5475], ["N", 0.3333, 0.1667, 0.5475], ["N", 0.5, 0.5, 0.5475], ["N", 0.6667, 0.8333, 0.5475], ["N", 0.5, 0.0, 0.5475], ["N", 0.6667, 0.3333, 0.5475], ["N", 0.8333, 0.6667, 0.5475], ["N", 0.8333, 0.1667, 0.5475], ["Ga", 0.0, 0.5, 0.5043], ["Ga", 0.1667, 0.8333, 0.5043], ["Ga", 0.0, 0.0, 0.5043], ["Ga", 0.1667, 0.3333, 0.5043], ["Ga", 0.3333, 0.6667, 0.5043], ["Ga", 0.3333, 0.1667, 0.5043], ["Ga", 0.5, 0.5, 0.5043], ["Ga", 0.6667, 0.8333, 0.5043], ["Ga", 0.5, 0.0, 0.5043], ["Ga", 0.6667, 0.3333, 0.5043], ["Ga", 0.8333, 0.6667, 0.5043], ["Ga", 0.8333, 0.1667, 0.5043], ["N", 0.1667, 0.6667, 0.4902], ["N", 0.3333, 1.0, 0.4902], ["N", 0.1667, 0.1667, 0.4902], ["N", 0.3333, 0.5, 0.4902], ["N", 0.5, 0.8333, 0.4902], ["N", 0.5, 0.3333, 0.4902], ["N", 0.6667, 0.6667, 0.4902], ["N", 0.8333, 1.0, 0.4902], ["N", 0.6667, 0.1667, 0.4902], ["N", 0.8333, 0.5, 0.4902], ["N", 0.0, 0.8333, 0.4902], ["N", 1.0, 0.3333, 0.4902], ["Ga", 0.1667, 0.6667, 0.447], ["Ga", 0.3333, 1.0, 0.447], ["Ga", 0.1667, 0.1667, 0.447], ["Ga", 0.3333, 0.5, 0.447], ["Ga", 0.5, 0.8333, 0.447], ["Ga", 0.5, 0.3333, 0.447], ["Ga", 0.6667, 0.6667, 0.447], ["Ga", 0.8333, 1.0, 0.447], ["Ga", 0.6667, 0.1667, 0.447], ["Ga", 0.8333, 0.5, 0.447], ["Ga", 0.0, 0.8333, 0.447], ["Ga", 1.0, 0.3333, 0.447], ["N", 0.0, 0.5, 0.4329], ["N", 0.1667, 0.8333, 0.4329], ["N", 0.0, 0.0, 0.4329], ["N", 0.1667, 0.3333, 0.4329], ["N", 0.3333, 0.6667, 0.4329], ["N", 0.3333, 0.1667, 0.4329], ["N", 0.5, 0.5, 0.4329], ["N", 0.6667, 0.8333, 0.4329], ["N", 0.5, 0.0, 0.4329], ["N", 0.6667, 0.3333, 0.4329], ["N", 0.8333, 0.6667, 0.4329], ["N", 0.8333, 0.1667, 0.4329], ["Ga", 0.0, 0.5, 0.3897], ["Ga", 0.1667, 0.8333, 0.3897], ["Ga", 0.0, 0.0, 0.3897], ["Ga", 0.1667, 0.3333, 0.3897], ["Ga", 0.3333, 0.6667, 0.3897], ["Ga", 0.3333, 0.1667, 0.3897], ["Ga", 0.5, 0.5, 0.3897], ["Ga", 0.6667, 0.8333, 0.3897], ["Ga", 0.5, 0.0, 0.3897], ["Ga", 0.6667, 0.3333, 0.3897], ["Ga", 0.8333, 0.6667, 0.3897], ["Ga", 0.8333, 0.1667, 0.3897], ["N", 0.1667, 0.6667, 0.3756], ["N", 0.3333, 1.0, 0.3756], ["N", 0.1667, 0.1667, 0.3756], ["N", 0.3333, 0.5, 0.3756], ["N", 0.5, 0.8333, 0.3756], ["N", 0.5, 0.3333, 0.3756], ["N", 0.6667, 0.6667, 0.3756], ["N", 0.8333, 1.0, 0.3756], ["N", 0.6667, 0.1667, 0.3756], ["N", 0.8333, 0.5, 0.3756], ["N", 0.0, 0.8333, 0.3756], ["N", 1.0, 0.3333, 0.3756], ["H", 0.3333, 1.0, 0.3531], ["H", 0.1667, 0.1667, 0.3531], ["H", 0.3333, 0.5, 0.3531], ["H", 0.5, 0.8333, 0.3531], ["H", 0.6667, 0.6667, 0.3531], ["H", 0.6667, 0.1667, 0.3531], ["H", 0.8333, 0.5, 0.3531], ["H", 0.0, 0.8333, 0.3531], ["H", 1.0, 0.3333, 0.3531], ["Ga", 0.0006, 0.5028, 0.0006], ["Ga", 0.1671, 0.8356, 1.0], ["Ga", 0.0001, 0.0023, 0.0011], ["Ga", 0.1684, 0.3382, 0.0007], ["Ga", 0.3303, 0.6671, 0.9987], ["Ga", 0.3339, 0.1703, 0.0008], ["Ga", 0.5013, 0.503, 0.9998], ["Ga", 0.6659, 0.8369, 0.9993], ["Ga", 0.5006, 0.0023, 0.9992], ["Ga", 0.6662, 0.3369, 0.0005], ["Ga", 0.8316, 0.6689, 0.0006], ["Ga", 0.8329, 0.1686, 0.001], ["N", 0.1658, 0.6693, 0.0143], ["N", 0.3341, 0.0022, 0.0137], ["N", 0.167, 0.1701, 0.0143], ["N", 0.3349, 0.5036, 0.0139], ["N", 0.498, 0.8344, 0.0132], ["N", 0.5004, 0.3359, 0.0146], ["N", 0.6663, 0.6707, 0.0139], ["N", 0.8334, 0.0024, 0.0145], ["N", 0.6662, 0.1691, 0.014], ["N", 0.8332, 0.5028, 0.0142], ["N", 0.0, 0.8352, 0.0142], ["N", 0.0006, 0.336, 0.0143], ["Ga", 0.1669, 0.6672, 0.0571], ["Ga", 0.3337, 0.0001, 0.057], ["Ga", 0.1668, 0.1673, 0.0574], ["Ga", 0.3339, 0.5009, 0.057], ["Ga", 0.4995, 0.8333, 0.0566], ["Ga", 0.5002, 0.3338, 0.0574], ["Ga", 0.6665, 0.6673, 0.0571], ["Ga", 0.8331, 0.0, 0.0574], ["Ga", 0.6662, 0.1668, 0.0572], ["Ga", 0.8334, 0.5004, 0.0573], ["Ga", 0.0002, 0.8334, 0.0573], ["Ga", 0.0002, 0.3337, 0.0574], ["N", 0.0, 0.5, 0.0714], ["N", 0.1667, 0.8333, 0.0714], ["N", 0.0, 0.0, 0.0714], ["N", 0.1667, 0.3333, 0.0714], ["N", 0.3333, 0.6667, 0.0714], ["N", 0.3333, 0.1667, 0.0714], ["N", 0.5, 0.5, 0.0714], ["N", 0.6667, 0.8333, 0.0714], ["N", 0.5, 0.0, 0.0714], ["N", 0.6667, 0.3333, 0.0714], ["N", 0.8333, 0.6667, 0.0714], ["N", 0.8333, 0.1667, 0.0714], ["Ga", 0.0, 0.5, 0.1146], ["Ga", 0.1667, 0.8333, 0.1146], ["Ga", 0.0, 0.0, 0.1146], ["Ga", 0.1667, 0.3333, 0.1146], ["Ga", 0.3333, 0.6667, 0.1146], ["Ga", 0.3333, 0.1667, 0.1146], ["Ga", 0.5, 0.5, 0.1146], ["Ga", 0.6667, 0.8333, 0.1146], ["Ga", 0.5, 0.0, 0.1146], ["Ga", 0.6667, 0.3333, 0.1146], ["Ga", 0.8333, 0.6667, 0.1146], ["Ga", 0.8333, 0.1667, 0.1146], ["N", 0.1667, 0.6667, 0.1287], ["N", 0.3333, 1.0, 0.1287], ["N", 0.1667, 0.1667, 0.1287], ["N", 0.3333, 0.5, 0.1287], ["N", 0.5, 0.8333, 0.1287], ["N", 0.5, 0.3333, 0.1287], ["N", 0.6667, 0.6667, 0.1287], ["N", 0.8333, 1.0, 0.1287], ["N", 0.6667, 0.1667, 0.1287], ["N", 0.8333, 0.5, 0.1287], ["N", 0.0, 0.8333, 0.1287], ["N", 1.0, 0.3333, 0.1287], ["Ga", 0.1667, 0.6667, 0.1719], ["Ga", 0.3333, 1.0, 0.1719], ["Ga", 0.1667, 0.1667, 0.1719], ["Ga", 0.3333, 0.5, 0.1719], ["Ga", 0.5, 0.8333, 0.1719], ["Ga", 0.5, 0.3333, 0.1719], ["Ga", 0.6667, 0.6667, 0.1719], ["Ga", 0.8333, 1.0, 0.1719], ["Ga", 0.6667, 0.1667, 0.1719], ["Ga", 0.8333, 0.5, 0.1719], ["Ga", 0.0, 0.8333, 0.1719], ["Ga", 1.0, 0.3333, 0.1719], ["N", 0.0, 0.5, 0.186], ["N", 0.1667, 0.8333, 0.186], ["N", 0.0, 0.0, 0.186], ["N", 0.1667, 0.3333, 0.186], ["N", 0.3333, 0.6667, 0.186], ["N", 0.3333, 0.1667, 0.186], ["N", 0.5, 0.5, 0.186], ["N", 0.6667, 0.8333, 0.186], ["N", 0.5, 0.0, 0.186], ["N", 0.6667, 0.3333, 0.186], ["N", 0.8333, 0.6667, 0.186], ["N", 0.8333, 0.1667, 0.186], ["Ga", 0.0, 0.5, 0.2291], ["Ga", 0.1667, 0.8333, 0.2291], ["Ga", 0.0, 0.0, 0.2291], ["Ga", 0.1667, 0.3333, 0.2291], ["Ga", 0.3333, 0.6667, 0.2291], ["Ga", 0.3333, 0.1667, 0.2291], ["Ga", 0.5, 0.5, 0.2291], ["Ga", 0.6667, 0.8333, 0.2291], ["Ga", 0.5, 0.0, 0.2291], ["Ga", 0.6667, 0.3333, 0.2291], ["Ga", 0.8333, 0.6667, 0.2291], ["Ga", 0.8333, 0.1667, 0.2291], ["N", 0.1667, 0.6667, 0.2433], ["N", 0.3333, 1.0, 0.2433], ["N", 0.1667, 0.1667, 0.2433], ["N", 0.3333, 0.5, 0.2433], ["N", 0.5, 0.8333, 0.2433], ["N", 0.5, 0.3333, 0.2433], ["N", 0.6667, 0.6667, 0.2433], ["N", 0.8333, 1.0, 0.2433], ["N", 0.6667, 0.1667, 0.2433], ["N", 0.8333, 0.5, 0.2433], ["N", 0.0, 0.8333, 0.2433], ["N", 1.0, 0.3333, 0.2433], ["H", 0.3333, 1.0, 0.2658], ["H", 0.1667, 0.1667, 0.2658], ["H", 0.3333, 0.5, 0.2658], ["H", 0.5, 0.8333, 0.2658], ["H", 0.6667, 0.6667, 0.2658], ["H", 0.6667, 0.1667, 0.2658], ["H", 0.8333, 0.5, 0.2658], ["H", 0.0, 0.8333, 0.2658], ["H", 1.0, 0.3333, 0.2658], ["O", 0.428, 0.209, 0.8421], ["O", 0.6947, 0.6817, 0.9075], ["Sc", 0.6577, 0.9858, 0.8024], ["La", 0.8893, 0.1716, 0.7475], ["Sc", 0.3413, 0.5125, 0.6894], ["Sc", 0.0099, 0.3432, 0.6827], ["O", 0.8686, 0.9281, 0.8492], ["O", 0.4987, 0.4955, 0.661], ["La", 0.3412, 0.8286, 0.9242], ["La", 0.7552, 0.7514, 0.8105], ["Sc", 0.8298, 0.9899, 0.6826], ["O", 0.3541, 0.1398, 0.7722], ["O", 0.302, 0.6573, 0.9588], ["O", 0.1702, 0.177, 0.9124], ["O", 0.5135, 0.6633, 0.711], ["O", 0.2715, 0.8178, 0.7173], ["O", 0.8321, 0.5032, 0.913], ["O", 0.9805, 0.4865, 0.6596], ["O", 0.5431, 0.8886, 0.898], ["Sc", 0.1674, 0.1698, 0.6814], ["Sc", 0.5855, 0.3888, 0.8245], ["O", 0.1686, 0.9969, 0.859], ["O", 0.6631, 0.3223, 0.6605], ["La", 0.1345, 0.6062, 0.7477], ["La", 0.258, 0.9914, 0.8115], ["La", 0.0354, 0.8281, 0.6968], ["O", 0.1118, 0.2097, 0.7696], ["O", 0.682, 0.8603, 0.9589], ["O", 0.1631, 0.0438, 0.7166], ["O", 0.8369, 0.1753, 0.9598], ["O", 0.85, 0.0173, 0.9125], ["O", 0.9874, 0.3807, 0.8381], ["Sc", 0.9777, 0.8576, 0.8685], ["Sc", 0.2497, 0.1966, 0.7448], ["La", 0.5302, 0.6745, 0.8749], ["O", 0.174, 0.3412, 0.6593], ["O", 0.5195, 0.17, 0.7093], ["O", 0.8083, 0.8303, 0.71], ["Sc", 0.4919, 0.3126, 0.686], ["La", 0.9401, 0.5222, 0.8653], ["O", 0.509, 0.0122, 0.9579], ["O", 0.005, 0.0078, 0.9599], ["O", 0.1609, 0.8397, 0.9587], ["O", 0.1807, 0.8284, 0.6587], ["O", 0.9892, 0.3259, 0.9114], ["Sc", 0.6643, 0.6634, 0.6835], ["Sc", 0.8313, 0.3376, 0.9349], ["O", 0.1264, 0.6419, 0.9071], ["O", 0.0006, 0.8394, 0.9133], ["Sc", 0.165, 0.5003, 0.9304], ["O", 0.5587, 0.7848, 0.826], ["O", 0.9404, 0.7067, 0.8414], ["O", 0.3277, 0.508, 0.9078], ["Sc", 0.8271, 0.4789, 0.686], ["Sc", 0.9939, 0.6689, 0.9359], ["O", 0.7151, 0.4348, 0.7888], ["Sc", 0.5002, 0.1825, 0.9351], ["O", 0.6575, 0.4831, 0.7082], ["O", 0.9947, 0.5022, 0.9595], ["O", 0.8391, 0.3182, 0.7071], ["Sc", 0.3432, 0.364, 0.9335], ["Sc", 0.0051, 0.1743, 0.9369], ["Sc", 0.3404, 0.8234, 0.677], ["O", 0.5153, 0.8537, 0.7674], ["La", 0.1524, 0.3667, 0.8058], ["O", 0.2746, 0.5745, 0.7861], ["O", 0.4894, 0.3401, 0.9104], ["O", 0.6899, 0.1528, 0.7782], ["Sc", 0.8251, 0.8378, 0.9345], ["Sc", 0.6753, 0.008, 0.9317], ["O", 0.6898, 0.0076, 0.7139], ["O", 0.3331, 0.1729, 0.9598], ["O", 0.1654, 0.4806, 0.7108], ["O", 0.3322, 0.3267, 0.709], ["Sc", 0.8081, 0.3167, 0.8045], ["O", 0.6888, 0.8262, 0.6578], ["O", 0.0057, 0.9967, 0.6603], ["O", 0.506, 0.4923, 0.9596], ["O", 0.834, 0.652, 0.6622], ["O", 0.3324, 0.1801, 0.6588], ["O", 0.7868, 0.9494, 0.7783], ["O", 0.6686, 0.1798, 0.9122], ["Sc", 0.6637, 0.1486, 0.6855], ["O", 0.3366, 0.6564, 0.6595], ["O", 0.9711, 0.3798, 0.7769], ["O", 0.7515, 0.1249, 0.8357], ["O", 0.4483, 0.9601, 0.8229], ["La", 0.5636, 0.1087, 0.8627], ["O", 0.6925, 0.6695, 0.7629], ["Sc", 0.6612, 0.5109, 0.931], ["Sc", 0.3846, 0.7645, 0.8002], ["La", 0.448, 0.0128, 0.7467], ["O", 0.591, 0.5543, 0.8402], ["O", 0.3428, 0.038, 0.9093], ["Sc", 0.1709, 0.0107, 0.9342], ["O", 0.8279, 0.6717, 0.9592], ["O", 0.5072, 0.9925, 0.6594], ["O", 0.8294, 0.158, 0.6588], ["O", 0.7194, 0.3516, 0.8454], ["O", 0.1747, 0.2559, 0.8499], ["O", 0.9285, 0.6118, 0.7267], ["O", 0.9974, 0.1673, 0.7033], ["La", 0.9404, 0.1597, 0.8648], ["Sc", 0.7412, 0.5336, 0.7484], ["O", 0.6672, 0.3417, 0.9592], ["Sc", 0.6501, 0.8104, 0.7401], ["Sc", 0.2828, 0.1917, 0.8723], ["O", 0.1695, 0.3437, 0.9592], ["O", 0.2414, 0.8125, 0.7824]]}, "definitions": "The barrier for holes is the channel's valence edge less the insulator's, and that for electrons is the insulator's conduction edge less the channel's. By our own rule, the glass's valence edge passes over one filled level for every 20 anions, which in oxides usually puts it 0.2 to 0.7 eV under the highest, and with nitrogen can put it further. Its conduction edge passes over up to as many empty levels that are spread over fewer than ten atoms.", "run_times": ["r²SCAN and HSE06 on the channel's crystal (4 atoms): 11 s on 16 vCPUs (Intel Xeon).", "melt, quench and vibrations of the glass with PET-MAD, 6 runs (100 atoms): 1,862 to 2,457 s each on 4 vCPUs (AMD EPYC).", "r²SCAN relaxation of the glass in the DFT code, 6 runs (100 atoms): 125 to 607 s each on 16 vCPUs (AMD EPYC, Intel Xeon).", "levels of the glass in the DFT code, once with HSE06 and twice with dielectric-dependent PBE0, 6 runs (100 atoms): 281 to 528 s each on 16 vCPUs (AMD EPYC).", "melt and quench of the insulator on the channel with PET-MAD, 10 runs (277 atoms): 1,142 to 1,616 s each on 16 vCPUs (AMD EPYC).", "r²SCAN relaxation of the stack in the DFT code, 10 runs (367 atoms): 373 to 1,009 s each on 16 vCPUs (AMD EPYC, Intel Xeon)."]}